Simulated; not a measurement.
{"formula": "Mg3BiN", "space_group": "Pm-3m", "property": "elastic stiffness", "method": {"name": "r²SCAN, from the stresses under strains of about 1% with the atoms relaxed, at 0 K", "program": "dft", "known_error": "In our tests of r²SCAN on semiconductors and insulators without moments, the bulk modulus was typically 6% from the measured one (167 crystals), and the shear modulus 4%, mostly too high (57)."}, "notes": ["The constants are the independent ones, in Voigt's notation.", "The first three moduli are a polycrystal's, as Hill's means of Reuss's and Voigt's bounds, and they give the sound speeds and the Debye temperature. The hydrostatic bulk modulus is a single crystal's, in the limit of zero pressure. The minimum conductivity is Cahill's estimate of what vibrations alone would carry in the same solid fully disordered, at high temperature, and isn't the crystal's.", "An elastically stable crystal can still have unstable vibrations.", "The values leave out spin–orbit coupling.", "The remaining notes are on the crystal's structure and ground state.", "Without spin–orbit coupling, the gap in r²SCAN of a compound of Pb, Bi or Po can be far wider than the real one, as it is in PbTe and Bi₂Te₃.", "With spin–orbit coupling a gap in r²SCAN is usually too narrow, so it needn't be nearer the real one than the gap without."], "values": {"bulk_modulus_GPa": 80.8, "shear_modulus_GPa": 61.8, "young_modulus_GPa": 148, "poisson_ratio": 0.2, "elastically_stable": true, "elastic_constants_GPa": {"C11": 144, "C12": 49.2, "C44": 73.9}, "density_g_per_cm3": 5.79, "hydrostatic_bulk_modulus_GPa": 80.8, "bulk_modulus_bounds_GPa": [80.8, 80.8], "shear_modulus_bounds_GPa": [60.4, 63.3], "universal_anisotropy_index": 0.24, "bulk_over_shear_modulus": 1.31, "young_moduli_along_x_y_z_GPa": [119, 119, 119], "linear_compressibilities_along_x_y_z_per_TPa": [4.13, 4.13, 4.13], "longitudinal_sound_speed_km_per_s": 5.31, "transverse_sound_speed_km_per_s": 3.27, "mean_sound_speed_km_per_s": 3.61, "debye_temperature_K": 418, "minimum_lattice_thermal_conductivity_W_per_m_K": 1.0}, "structure": {"cell": {"a": 4.396}, "sites": [["Mg", "3c", 0, 0.5, 0.5], ["Bi", "1a", 0, 0, 0], ["N", "1b", 0.5, 0.5, 0.5]], "relaxed_in": "r²SCAN", "starting_structure": "a calculated one from the Open Quantum Materials Database"}, "ground_state": {"method": "r²SCAN", "program": "dft", "energy_above_hull_meV_per_atom": 0, "magnetic_order": "none"}, "run_times": {"this_property": ["r²SCAN relaxation in a fixed cell for the elastic constants, 2 runs (5 atoms, 256 k-points, 1 step): 8 to 9 s each on 4 vCPUs (AMD EPYC)."]}}